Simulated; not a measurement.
{"formula": "Na3CuSe2", "space_group": "R-3c", "property": "band gap", "method": {"name": "HSE06, without phonons or spin–orbit coupling, but for the values that name the coupling", "program": "dft", "known_error": "In our tests on 80 compounds of Cu or Ag, HSE06 missed the measured gap by 0.35 eV on average, and was usually too narrow."}, "notes": ["Coordinates of k are in the reciprocal axes of the conventional cell."], "values": {"band_gap_eV": 2.89, "gap_type": "indirect", "valence_top_at": "zone-boundary point k = (0, 0.5, 1)", "conduction_bottom_at": "Γ", "least_direct_gap_eV": 3.58, "least_direct_gap_at": "Γ", "band_gap_with_spin_orbit_eV": 2.87}, "structure": {"cell": {"a": 7.78, "c": 16.779}, "sites": [["Na", "18e", 0.2836, 0, 0.25], ["Cu", "6b", 0, 0, 0], ["Se", "12c", 0, 0, 0.1331]], "relaxed_in": "r²SCAN+rVV10", "starting_structure": "a calculated one from the Alexandria database"}, "ground_state": {"method": "r²SCAN+rVV10", "program": "dft", "energy_above_hull_meV_per_atom": 42, "band_gap_eV": 2.25, "magnetic_order": "none"}, "notes_on_the_results": {"notes": ["The gap with spin–orbit coupling is HSE06's, less the 0.02 eV that the coupling takes from the gap in r²SCAN on this structure."]}, "run_times": {"this_property": ["HSE06 single point with band energies (12 atoms, 50 k-points, bands at 2 k-points): 27 s on 16 vCPUs (Intel Xeon).", "r²SCAN single point, 2 runs (12 atoms): 5 s (50 k-points) and 8 s (175 k-points) on 4 vCPUs (AMD EPYC).", "r²SCAN single point with band energies, 2 runs (12 atoms, 50 k-points): 7 s (bands at 21 k-points) and 9 s (bands at 50 k-points) on 4 vCPUs (AMD EPYC).", "r²SCAN+SOC single point with band energies (12 atoms, 50 k-points, with a search for the band edges over many further k-points): 14 s on 16 vCPUs (Intel Xeon).", "Together these used 13 vCPU-minutes.", "Of these, the runs added for a study of the band edges with spin–orbit coupling (methods run: r²SCAN, r²SCAN+SOC) used 5.7 vCPU-minutes.", "A calculation may also rest on runs that weren't added for it."]}}